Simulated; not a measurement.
{"formula": "MgCdZn2Se4", "space_group": "I-42m", "property": "spin–orbit splittings at the band edges", "method": {"name": "r²SCAN with spin–orbit coupling", "program": "dft", "known_error": "In our tests on 11 semiconductors with no atom heavier than tellurium, r²SCAN's split-off energies were typically 5% under the measured ones (in Carrier and Wei, arXiv:cond-mat/0403409), while its gaps are usually too narrow, and its spin splittings have had only one test against measurement (Sakano et al., arXiv:1205.3005)."}, "notes": ["The bands, and so the gap, were made self-consistent with spin–orbit coupling, with no atom moved.", "The remaining notes are on the crystal's structure and ground state.", "The gap in r²SCAN+rVV10 is typically 20 to 30% too narrow, by our tests."], "values": {"r²SCAN_gap_without_the_coupling_eV": 1.96, "r²SCAN_gap_with_the_coupling_eV": 1.84, "valence_top_at": "Γ", "conduction_bottom_at": "Γ", "valence_split_off_energy_eV": 0.37, "valence_spin_splitting_meV": 0, "valence_spin_splitting_coefficient_α_eV_Å": "under 0.05", "conduction_spin_splitting_meV": 0, "conduction_spin_splitting_coefficient_α_eV_Å": "under 0.05"}, "structure": {"cell": {"a": 5.796, "c": 11.768}, "sites": [["Mg", "2a", 0, 0, 0], ["Cd", "2b", 0, 0, 0.5], ["Zn", "4d", 0, 0.5, 0.25], ["Se", "8i", 0.2438, 0.2438, 0.1343]], "relaxed_in": "r²SCAN+rVV10", "starting_structure": "a calculated one from the Alexandria database"}, "ground_state": {"method": "r²SCAN+rVV10", "program": "dft", "energy_above_hull_meV_per_atom": 22, "magnetic_order": "none"}, "notes_on_the_results": {"notes": ["Without the coupling, the valence edge at Γ has three levels within 52 meV. With it, the second pair of levels there lies 34 meV lower than the first, and the third 386 meV lower. That fits one threefold level which the crystal field has split, with a split-off energy of 367 meV, though the levels' orbitals weren't examined.", "Without the coupling, the conduction edge isn't a threefold level that lies clear of the other bands, so it gets no split-off energy.", "Spins at the valence edge: the band's two branches lie within 1 meV of each other. Near Γ they have no splitting that is linear in k, or one with a coefficient under 0.05 eV Å.", "Spins at the conduction edge: the band's two branches lie within 1 meV of each other. Near Γ they have no splitting that is linear in k, or one with a coefficient under 0.05 eV Å."]}, "run_times": {"this_property": ["r²SCAN single point, 2 runs (8 atoms): 6 s (75 k-points) and 9 s (200 k-points) on 4 vCPUs (AMD EPYC).", "r²SCAN single point with band energies, 2 runs (8 atoms, 75 k-points): 6 s (bands at 3 k-points) and 13 s (bands at 49 k-points) on 4 vCPUs (AMD EPYC).", "r²SCAN+SOC single point with band energies (8 atoms, 75 k-points, with a search for the band edges): 43 s on 16 vCPUs (AMD EPYC).", "Together these used 14 vCPU-minutes."]}}